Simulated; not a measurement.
{"formula": "Gd3CoAlS7", "space_group": "P6_3", "property": "magnetic ground state among collinear orders", "method": {"name": "r²SCAN", "program": "dft", "known_error": "On insulators without a U in our tests, it told rightly whether a magnet has a net moment or is an antiferromagnet in 124 of 135, missed measured ordered moments by 0.4 μB on average, and gave an order to 9 of 22 that really have none. Its competing phases and elements may have used one too. Put on one zero, their energies agreed within 0.13 meV per atom in nine of ten, but about one magnetic run in fifty ended in another state."}, "notes": ["The moments are spins alone, and a site's is that within a sphere whose radius is about 0.4 of its atom's shortest bond.", "A label such as S3 counts that element's sites, in the structure's order."], "caution": "Some of these results are doubtful; see the notes after them.", "structure": {"cell": {"a": 9.683, "c": 6.156}, "sites": [["Gd", "6c", 0.154, 0.377, 0], ["Co", "2a", 0, 0, 0.3243], ["Al", "2b", "1/3", "2/3", 0.4249], ["S", "2b", "1/3", "2/3", 0.7867], ["S", "6c", 0.0919, 0.5698, 0.2732], ["S", "6c", 0.0998, 0.2334, 0.5886]], "relaxed_in": "r²SCAN", "starting_structure": "a calculated one from the Open Quantum Materials Database"}, "values": {"magnetic_order": "ferrimagnetic", "kind_of_order_is_decided_in_this_method": false, "net_moment_μB_per_formula_unit": 10.0, "magnetisation_T": 0.47, "site_moments_μB": {"Gd": [6.98, -6.96], "Co": 2.43, "S3": 0.1}, "list_of_orders": [{"order": "the ground state's order (spins opposed in none of the Co–Co pairs at 3.08 Å, 2/3 of the Gd–Gd pairs at 4.25 Å, 2/3 at 4.43 Å and 1/3 of the Co–Gd pairs at 3.36 Å)", "energy_meV_per_magnetic_atom": -7.8}, {"order": "spins opposed in none of the Co–Co pairs at 3.08 Å, 2/3 of the Gd–Gd pairs at 4.25 Å, all at 4.43 Å and half of the Co–Gd pairs at 3.36 Å", "energy_meV_per_magnetic_atom": -7.2}, {"order": "spins opposed in all of the Co–Co pairs at 3.08 Å, none of the Gd–Gd pairs at 4.25 Å, all at 4.43 Å and all of the Co–Gd pairs at 3.36 Å", "energy_meV_per_magnetic_atom": -3.8}, {"order": "Co opposed to Gd (spins opposed in none of the Co–Co pairs at 3.08 Å, none of the Gd–Gd pairs at 4.25 Å, none at 4.43 Å and all of the Co–Gd pairs at 3.36 Å)", "energy_meV_per_magnetic_atom": -1.5}, {"order": "parallel spins", "energy_meV_per_magnetic_atom": 0}]}, "ground_state": {"method": "r²SCAN", "program": "dft", "energy_above_hull_meV_per_atom": 21}, "notes_on_the_results": {"notes": ["By their coarse meshes of k-points, the list's energies can be several meV off.", "The magnetic order is undecided, since the lowest states are too close to rank with confidence. One of them has opposed spins and no net moment, and the values are for another. Gd spins are opposed in 2/3 of the Gd–Gd pairs at 4.25 Å and in 2/3 at 4.43 Å.", "This is the lowest state found from 44 collinear starts. The list's distances and energies, per Gd or Co atom, are from rougher runs with fewer k-points, on one structure close to the final one. With the two compared states relaxed and with the full k-points, this state lies 7.5 meV per Gd or Co atom below parallel spins. The list leaves out further states, from −3.5 up.", "In its magnetic order, a distortion shifts atoms by up to 0.02 Å, which is averaged out in the structure that is given.", "Without a U, the gap in r²SCAN of a compound with moments on an open d shell can be several times too narrow."]}}